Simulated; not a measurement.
{"series": "Responses to fields and strains: GaN with 8 X on cation sites and 8 Ti on cation sites, in a cell of 48 formula units, stress-free", "what_changes": "the element X", "about": "These values are gathered from the members' own records, and the series may have further members that aren't given here. A pair of members is compared in the methods that have both. The methods disagree on it if two put it in opposite orders, each by more than any stated margin, and it's otherwise too close to tell if one is within that margin. Signs are counted likewise. A percentage is null where the mean size is within the margin. Agreement between methods doesn't show that they're right.", "quantities": [{"quantity": "the wurtzite phase's static permittivity along c", "methods_and_checks": ["DFT, for one domain at 0 K, from structures that the learned potential PET-MAD proposed. Each functional has its own relaxations. Against measurements, the static permittivity of stress-free cells in r²SCAN+rVV10 had errors of +0 to +1% (2 values) in GaN."], "members": [{"member": "Mg", "r²SCAN+rVV10": 12.48, "r²SCAN": 12.58, "PBEsol": 13.41, "LDA": 12.98, "HSE06": 12.21}, {"member": "Ca", "r²SCAN+rVV10": 13.84, "r²SCAN": 14.1, "PBEsol": 14.77, "LDA": 14.23, "HSE06": 13.87}, {"member": "Zn", "r²SCAN+rVV10": 13.14, "r²SCAN": 13.27, "PBEsol": 14.15, "LDA": 13.66, "HSE06": 12.81}, {"member": "Be", "r²SCAN+rVV10": 13.84, "r²SCAN": 13.94, "PBEsol": 14.79, "LDA": 14.4, "HSE06": 13.56}, {"member": "Sr", "note": "No value in r²SCAN+rVV10. It had 1 of its 24 columns turn over."}], "agreement": {"margin": 0.05, "all methods": {"on_each_member's_sign": {"agree": 4, "disagree": 0}, "on_each_pair's_order": {"agree": 5, "disagree": 1}}, "r²SCAN against r²SCAN+rVV10": {"on_each_member's_sign": {"agree": 4, "disagree": 0}, "on_each_pair's_order": {"agree": 5, "disagree": 0, "too_close_to_tell": 1}, "mean_difference": 0.147, "mean_absolute_difference_as_percent_of_the_mean_size": 1.1, "mean_absolute_difference_in_changes_between_members_as_percent_of_their_mean_size": 10.7}, "PBEsol against r²SCAN+rVV10": {"on_each_member's_sign": {"agree": 4, "disagree": 0}, "on_each_pair's_order": {"agree": 5, "disagree": 0, "too_close_to_tell": 1}, "mean_difference": 0.955, "mean_absolute_difference_as_percent_of_the_mean_size": 7.2, "mean_absolute_difference_in_changes_between_members_as_percent_of_their_mean_size": 5.4}, "LDA against r²SCAN+rVV10": {"on_each_member's_sign": {"agree": 4, "disagree": 0}, "on_each_pair's_order": {"agree": 5, "disagree": 0, "too_close_to_tell": 1}, "mean_difference": 0.493, "mean_absolute_difference_as_percent_of_the_mean_size": 3.7, "mean_absolute_difference_in_changes_between_members_as_percent_of_their_mean_size": 11.1}, "HSE06 against r²SCAN+rVV10": {"on_each_member's_sign": {"agree": 4, "disagree": 0}, "on_each_pair's_order": {"agree": 5, "disagree": 0, "too_close_to_tell": 1}, "mean_difference": -0.212, "mean_absolute_difference_as_percent_of_the_mean_size": 1.7, "mean_absolute_difference_in_changes_between_members_as_percent_of_their_mean_size": 22.8}}}, {"quantity": "the wurtzite phase's e33, in C/m²", "methods_and_checks": ["DFT, for one domain at 0 K, from structures that the learned potential PET-MAD proposed. Each functional has its own relaxations. This quantity wasn't checked against measurements in GaN."], "members": [{"member": "Mg", "r²SCAN+rVV10": 1.15, "r²SCAN": 1.07, "PBEsol": 1.14, "LDA": 1.23, "HSE06": 1.08}, {"member": "Ca", "r²SCAN+rVV10": 1.16, "r²SCAN": 1.05, "PBEsol": 1.15, "LDA": 1.27, "HSE06": 1.0}, {"member": "Zn", "r²SCAN+rVV10": 0.97, "r²SCAN": 0.89, "PBEsol": 0.96, "LDA": 1.05, "HSE06": 0.88}, {"member": "Be", "r²SCAN+rVV10": 1.21, "r²SCAN": 1.11, "PBEsol": 1.26, "LDA": 1.4, "HSE06": 1.14}, {"member": "Sr", "note": "No value in r²SCAN+rVV10. It had 1 of its 24 columns turn over."}], "agreement": {"margin": 0.015, "all methods": {"on_each_member's_sign": {"agree": 4, "disagree": 0}, "on_each_pair's_order": {"agree": 5, "disagree": 1}}, "r²SCAN against r²SCAN+rVV10": {"on_each_member's_sign": {"agree": 4, "disagree": 0}, "on_each_pair's_order": {"agree": 5, "disagree": 0, "too_close_to_tell": 1}, "mean_difference": -0.0925, "mean_absolute_difference_as_percent_of_the_mean_size": 8.2, "mean_absolute_difference_in_changes_between_members_as_percent_of_their_mean_size": 15.1}, "PBEsol against r²SCAN+rVV10": {"on_each_member's_sign": {"agree": 4, "disagree": 0}, "on_each_pair's_order": {"agree": 5, "disagree": 0, "too_close_to_tell": 1}, "mean_difference": 0.005, "mean_absolute_difference_as_percent_of_the_mean_size": 1.8, "mean_absolute_difference_in_changes_between_members_as_percent_of_their_mean_size": 24.7}, "LDA against r²SCAN+rVV10": {"on_each_member's_sign": {"agree": 4, "disagree": 0}, "on_each_pair's_order": {"agree": 5, "disagree": 0, "too_close_to_tell": 1}, "mean_difference": 0.115, "mean_absolute_difference_as_percent_of_the_mean_size": 10.2, "mean_absolute_difference_in_changes_between_members_as_percent_of_their_mean_size": 49.3}, "HSE06 against r²SCAN+rVV10": {"on_each_member's_sign": {"agree": 4, "disagree": 0}, "on_each_pair's_order": {"agree": 5, "disagree": 0, "too_close_to_tell": 1}, "mean_difference": -0.0975, "mean_absolute_difference_as_percent_of_the_mean_size": 8.7, "mean_absolute_difference_in_changes_between_members_as_percent_of_their_mean_size": 39.7}}}, {"quantity": "the wurtzite phase's d33 with its plane clamped, in pm/V", "methods_and_checks": ["DFT, for one domain at 0 K, from structures that the learned potential PET-MAD proposed. Each functional has its own relaxations. This quantity wasn't checked against measurements in GaN."], "members": [{"member": "Mg", "r²SCAN+rVV10": 3.96, "r²SCAN": 3.71, "PBEsol": 4.17, "LDA": 4.24, "HSE06": 3.69}, {"member": "Ca", "r²SCAN+rVV10": 4.81, "r²SCAN": 4.36, "PBEsol": 5.07, "LDA": 5.29, "HSE06": 4.1}, {"member": "Zn", "r²SCAN+rVV10": 3.03, "r²SCAN": 2.8, "PBEsol": 3.17, "LDA": 3.23, "HSE06": 2.77}, {"member": "Be", "r²SCAN+rVV10": 3.81, "r²SCAN": 3.51, "PBEsol": 4.2, "LDA": 4.46, "HSE06": 3.6}, {"member": "Sr", "note": "No value in r²SCAN+rVV10. It had 1 of its 24 columns turn over."}], "agreement": {"margin": 0.05, "all methods": {"on_each_member's_sign": {"agree": 4, "disagree": 0}, "on_each_pair's_order": {"agree": 5, "disagree": 1}}, "r²SCAN against r²SCAN+rVV10": {"on_each_member's_sign": {"agree": 4, "disagree": 0}, "on_each_pair's_order": {"agree": 6, "disagree": 0}, "mean_difference": -0.307, "mean_absolute_difference_as_percent_of_the_mean_size": 7.9, "mean_absolute_difference_in_changes_between_members_as_percent_of_their_mean_size": 12.9}, "PBEsol against r²SCAN+rVV10": {"on_each_member's_sign": {"agree": 4, "disagree": 0}, "on_each_pair's_order": {"agree": 5, "disagree": 0, "too_close_to_tell": 1}, "mean_difference": 0.25, "mean_absolute_difference_as_percent_of_the_mean_size": 6.4, "mean_absolute_difference_in_changes_between_members_as_percent_of_their_mean_size": 14.6}, "LDA against r²SCAN+rVV10": {"on_each_member's_sign": {"agree": 4, "disagree": 0}, "on_each_pair's_order": {"agree": 5, "disagree": 1}, "mean_difference": 0.403, "mean_absolute_difference_as_percent_of_the_mean_size": 10.3, "mean_absolute_difference_in_changes_between_members_as_percent_of_their_mean_size": 28.2}, "HSE06 against r²SCAN+rVV10": {"on_each_member's_sign": {"agree": 4, "disagree": 0}, "on_each_pair's_order": {"agree": 6, "disagree": 0}, "mean_difference": -0.362, "mean_absolute_difference_as_percent_of_the_mean_size": 9.3, "mean_absolute_difference_in_changes_between_members_as_percent_of_their_mean_size": 27.5}}}, {"quantity": "the wurtzite phase's thickness coupling kt², in %", "methods_and_checks": ["DFT, for one domain at 0 K, from structures that the learned potential PET-MAD proposed. Each functional has its own relaxations. This quantity wasn't checked against measurements in GaN."], "members": [{"member": "Mg", "r²SCAN+rVV10": 4.0, "r²SCAN": 3.4, "PBEsol": 3.9, "LDA": 4.3, "HSE06": 3.5}, {"member": "Ca", "r²SCAN+rVV10": 4.4, "r²SCAN": 3.5, "PBEsol": 4.3, "LDA": 5.1, "HSE06": 3.2}, {"member": "Zn", "r²SCAN+rVV10": 2.5, "r²SCAN": 2.1, "PBEsol": 2.4, "LDA": 2.7, "HSE06": 2.1}, {"member": "Be", "r²SCAN+rVV10": 3.6, "r²SCAN": 3.0, "PBEsol": 3.9, "LDA": 4.7, "HSE06": 3.3}, {"member": "Sr", "note": "No value in r²SCAN+rVV10. It had 1 of its 24 columns turn over."}], "agreement": {"margin": 0.15, "all methods": {"on_each_member's_sign": {"agree": 4, "disagree": 0}, "on_each_pair's_order": {"agree": 3, "disagree": 2, "too_close_to_tell": 1}}, "r²SCAN against r²SCAN+rVV10": {"on_each_member's_sign": {"agree": 4, "disagree": 0}, "on_each_pair's_order": {"agree": 5, "disagree": 0, "too_close_to_tell": 1}, "mean_difference": -0.625, "mean_absolute_difference_as_percent_of_the_mean_size": 17.2, "mean_absolute_difference_in_changes_between_members_as_percent_of_their_mean_size": 24.6}, "PBEsol against r²SCAN+rVV10": {"on_each_member's_sign": {"agree": 4, "disagree": 0}, "on_each_pair's_order": {"agree": 5, "disagree": 0, "too_close_to_tell": 1}, "mean_difference": 0.0, "mean_absolute_difference_as_percent_of_the_mean_size": 4.1, "mean_absolute_difference_in_changes_between_members_as_percent_of_their_mean_size": 19.7}, "LDA against r²SCAN+rVV10": {"on_each_member's_sign": {"agree": 4, "disagree": 0}, "on_each_pair's_order": {"agree": 5, "disagree": 1}, "mean_difference": 0.575, "mean_absolute_difference_as_percent_of_the_mean_size": 15.9, "mean_absolute_difference_in_changes_between_members_as_percent_of_their_mean_size": 50.8}, "HSE06 against r²SCAN+rVV10": {"on_each_member's_sign": {"agree": 4, "disagree": 0}, "on_each_pair's_order": {"agree": 4, "disagree": 1, "too_close_to_tell": 1}, "mean_difference": -0.6, "mean_absolute_difference_as_percent_of_the_mean_size": 16.6, "mean_absolute_difference_in_changes_between_members_as_percent_of_their_mean_size": 45.9}}}, {"quantity": "the wurtzite phase's C33, in GPa", "methods_and_checks": ["DFT, for one domain at 0 K, from structures that the learned potential PET-MAD proposed. Each functional has its own relaxations. Against measurements, the stiffness of stress-free cells in r²SCAN+rVV10 had errors of −2 to +5% (5 values) in GaN."], "members": [{"member": "Mg", "r²SCAN+rVV10": 291.0, "r²SCAN": 290.0, "PBEsol": 274.0, "LDA": 290.0, "HSE06": 292.0}, {"member": "Ca", "r²SCAN+rVV10": 242.0, "r²SCAN": 240.0, "PBEsol": 228.0, "LDA": 241.0, "HSE06": 243.0}, {"member": "Zn", "r²SCAN+rVV10": 320.0, "r²SCAN": 318.0, "PBEsol": 304.0, "LDA": 324.0, "HSE06": 319.0}, {"member": "Be", "r²SCAN+rVV10": 317.0, "r²SCAN": 315.0, "PBEsol": 299.0, "LDA": 314.0, "HSE06": 316.0}, {"member": "Sr", "note": "No value in r²SCAN+rVV10. It had 1 of its 24 columns turn over."}], "agreement": {"margin": 1.5, "all methods": {"on_each_member's_sign": {"agree": 4, "disagree": 0}, "on_each_pair's_order": {"agree": 6, "disagree": 0}}, "r²SCAN against r²SCAN+rVV10": {"on_each_member's_sign": {"agree": 4, "disagree": 0}, "on_each_pair's_order": {"agree": 6, "disagree": 0}, "mean_difference": -1.75, "mean_absolute_difference_as_percent_of_the_mean_size": 0.6, "mean_absolute_difference_in_changes_between_members_as_percent_of_their_mean_size": 1.2}, "PBEsol against r²SCAN+rVV10": {"on_each_member's_sign": {"agree": 4, "disagree": 0}, "on_each_pair's_order": {"agree": 6, "disagree": 0}, "mean_difference": -16.2, "mean_absolute_difference_as_percent_of_the_mean_size": 5.6, "mean_absolute_difference_in_changes_between_members_as_percent_of_their_mean_size": 5.0}, "LDA against r²SCAN+rVV10": {"on_each_member's_sign": {"agree": 4, "disagree": 0}, "on_each_pair's_order": {"agree": 6, "disagree": 0}, "mean_difference": -0.25, "mean_absolute_difference_as_percent_of_the_mean_size": 0.8, "mean_absolute_difference_in_changes_between_members_as_percent_of_their_mean_size": 8.1}, "HSE06 against r²SCAN+rVV10": {"on_each_member's_sign": {"agree": 4, "disagree": 0}, "on_each_pair's_order": {"agree": 6, "disagree": 0}, "mean_difference": 0.0, "mean_absolute_difference_as_percent_of_the_mean_size": 0.3, "mean_absolute_difference_in_changes_between_members_as_percent_of_their_mean_size": 3.1}}}]}